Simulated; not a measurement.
{"series": "Guests making the same hops into vacancies of amorphous W₂N, in which only the guest changes", "guest": "Y", "host": "amorphous W₂N", "what": "One Y atom on a site of W, hopping into a vacancy of that site's element beside it. A real glass needn't diffuse by vacancies, which can close up, above all when it's warm.", "method": "Plane-wave PAW DFT in our DFT code, in neutral cells at the host's own lattice, with a Gaussian smearing of 0.1 eV and no vibrational terms. r²SCAN relaxed the atoms to about 0.025 eV/Å, and ran climbing-image elastic bands to 0.06, at the one k-point (¼, ¼, ¼) and without the program's default test that a top has only one unstable direction. Its energies are single points with a search for lower electronic states, on a shifted 2×2×2 mesh, with a smooth cutoff centred on 510 eV, and are extrapolated to no smearing. PBEsol and RPBE have the same structures, scaled to the host's volume in that functional, with no relaxation or search of their own, so a very low barrier can come out negative. They start from r²SCAN's state, or for a foreign guest from V to Ni afresh, with a moment on it.", "search": "The learned potential PET-MAD-S 1.6 tried 24 random vacancies, each with up to three of its nearest like atoms. 23 stayed open at both ends of a hop with a barrier, and each took its easiest such hop. r²SCAN ran 12 of them for the host's own atom, and these are among those that it confirmed. So they aren't a fair sample of all its sites, and probably favour that atom over a guest. A guest starts from that atom's band. The potential also relaxed three bowed paths for it, and r²SCAN ran the lowest that went another way, if that was about as low. Other neighbours' hops, and the vacancy's way back round the guest, weren't tried.", "definitions": "The substitution energy is that of exchanging a host atom for the guest, with both elements as reservoirs. It and the binding count from any lower state to which the host relaxed once its atom was put back (host_settled_by_eV). A vacancy's formation energy is against its own element too. The binding is positive where the guest makes the vacancy cheaper to form. The barrier is the path's top over its start. The activation over the host's own atom is the guest's barrier, less that atom's on the same hop and less the binding. An element's reference is its crystal, relaxed in each functional: hexagonal close-packed Y (μB an atom: 0.7 in r²SCAN, though the real metal is no magnet); body-centred cubic W. A rate is (kT/h) exp(−barrier/kT), with that prefactor assumed, for a guest that is already at the start. It ignores the hop back, and so is no rate of diffusion. Neighbours lie within 0.45 Å of the sum of the two covalent radii. Charges and volumes are Bader's, and are null where the program warned of unstable basins at or beside the guest, and for Be, whose charges proved erratic. Moments are Hirshfeld's, and in a host that is otherwise no magnet a small one on the cell alone may be an artefact. atoms_near lists those within 3.6 Å of the guest, by their x, y and z from it in Å. band is at the one k-point, and gives each image's distance of the guest from its start in Å, and its energy in eV. Of the other bands, an unfinished one was usually stopped as too high, so its top is no saddle, and one to no well ends under 0.05 eV below its top. band's_warnings are the program's own codes. estimated_change_at_a_relaxed_volume_eV comes from the pressures and the bulk modulus, and isn't included in any value.", "lab_check": "This sort of host hasn't been checked. In metallic glasses, changes between guests in the main method's mean activation over the host's own atom missed those in measured activation energies of diffusion by 105% of their size.", "known_errors": "Sites differ, and one guest's barriers in one host scatter by a median 60% of their mean. A missed path leaves a barrier too high. Twice as many bowed paths from another seed moved 48 barriers by a mean of 0.000 eV (0.0% of their mean size). Going from the one k-point to the mesh moved 1309 barriers of voids and vacancies by a mean of 0.05 eV (5% of their mean size), and a 3×3×3 mesh then moved 16 voids' barriers by a mean of 0.02 eV (1% of their mean size). VASP's r²SCAN, on the same structures, differed from 23 barriers by a mean of 0.005 eV (0.5% of their mean size). The test of a top's order left 13 voids' barriers unchanged, 12 of them in metallic glasses. Three more, in trial cells of nitrides, gave no comparison, as the repeat found a lower start. No larger cell was tried.", "the_host": {"cells": "3 periodic cells with no surface, chosen from four or five for a low energy and no strong Bragg peak, though so small a cell can be partly ordered or demixed. Learned potentials quenched them from the melt (PET-MAD-S 1.6 at about 300 K/ps), with springs to keep hot anions from pairing. The learned PET-MAD-S 1.6 annealed each briefly and kept whichever of 520 or more local disturbances, swaps of unlike atoms among them, lowered it, and r²SCAN relaxed it to about zero stress. Such a glass can still settle further, and a deposited film can be more porous, less pure or crystalline.", "atoms_in_a_cell": {"N": 36, "W": 72}, "in_r²SCAN_without_spin": {"density_g_cm3": 16.05, "one_cell's_rough_bulk_modulus_GPa": 280, "states_at_the_Fermi_level_per_eV_and_atom": 0.44, "mean_Bader_charges_e": {"N": -1.51, "W": 0.76}}}, "over_the_hops": {"on_W_sites": {"substitution_energy_eV": {"count": 4, "mean": {"r²SCAN": 0.77, "PBEsol": 0.68, "RPBE": 0.76}, "r²SCAN's_range": [-0.5, 1.32], "r²SCAN's_standard_error": 0.43, "methods'_agreement_beyond_0.05_eV": {"on_each_member's_sign": {"agree": 4, "disagree": 0}, "on_each_pair's_order": {"agree": 5, "disagree": 0, "too_close_to_tell": 1}}}, "binding_to_the_vacancy_eV": {"count": 2, "mean": {"r²SCAN": 0.94, "PBEsol": 0.75, "RPBE": 0.92}, "r²SCAN's_range": [0.84, 1.03], "r²SCAN's_standard_error": 0.1, "methods'_agreement_beyond_0.05_eV": {"on_each_member's_sign": {"agree": 2, "disagree": 0}, "on_each_pair's_order": {"agree": 0, "disagree": 1}}}, "barrier_eV": {"count": 2, "mean": {"r²SCAN": 0.56, "PBEsol": 0.57, "RPBE": 0.6}, "r²SCAN's_range": [0.46, 0.66], "r²SCAN's_standard_error": 0.1, "methods'_agreement_beyond_0.05_eV": {"on_each_member's_sign": {"agree": 2, "disagree": 0}, "on_each_pair's_order": {"agree": 0, "disagree": 0, "too_close_to_tell": 1}}}, "activation_over_the_host's_own_atom_eV": {"count": 2, "mean": {"r²SCAN": -2.64, "PBEsol": -2.37, "RPBE": -2.46}, "r²SCAN's_range": [-3.11, -2.17], "r²SCAN's_standard_error": 0.47, "methods'_agreement_beyond_0.05_eV": {"on_each_member's_sign": {"agree": 2, "disagree": 0}, "on_each_pair's_order": {"agree": 1, "disagree": 0}}}}}, "hops": [{"hop": 1, "cell": 1, "between_sites_of": "W", "no_barrier": "From both sites the guest relaxed to within 1 Å of one place, so it makes no hop between them.", "no_binding": "The guest's places with and without the vacancy are 1.6 Å apart, so the difference between two sites might count as binding.", "doubts": ["At the start, the guest lies over 1 Å from its place in the hop of the host's own atom."], "substitution_energy_eV": {"r²SCAN": 1.06, "PBEsol": 0.97, "RPBE": 1.02}, "barrier_of_the_host's_own_atom_eV": {"r²SCAN": 1.27, "PBEsol": 1.15, "RPBE": 1.23}, "vacancy's_formation_energy_with_no_guest_eV": {"r²SCAN": 0.19, "PBEsol": 0.34, "RPBE": 0.08}, "in_r²SCAN": {"with_no_vacancy": {"distance_from_the_site_Å": 0.2, "neighbours": {"N": {"count": 2, "shortest_Å": 2.28, "mean_Å": 2.3}, "W": {"count": 13, "shortest_Å": 2.78, "mean_Å": 3.09}}, "charge_e": 1.46, "volume_Å³": 12.4, "moment_μB": 0.0}, "at_the_start": {"neighbours": {"N": {"count": 4, "shortest_Å": 2.29, "mean_Å": 2.45}, "W": {"count": 10, "shortest_Å": 2.88, "mean_Å": 3.21}}, "charge_e": 1.68, "volume_Å³": 14.1, "moment_μB": 0.0}}}, {"hop": 2, "cell": 1, "between_sites_of": "W", "barrier_eV": {"r²SCAN": 0.46, "PBEsol": 0.58, "RPBE": 0.51}, "end_over_start_eV": {"r²SCAN": 0.33, "PBEsol": 0.36, "RPBE": 0.39}, "substitution_energy_eV": {"r²SCAN": 1.32, "PBEsol": 1.1, "RPBE": 1.24}, "binding_to_the_vacancy_eV": {"r²SCAN": 0.84, "PBEsol": 0.84, "RPBE": 0.8}, "activation_over_the_host's_own_atom_eV": {"r²SCAN": -2.17, "PBEsol": -1.86, "RPBE": -1.91}, "barrier_of_the_host's_own_atom_eV": {"r²SCAN": 1.78, "PBEsol": 1.6, "RPBE": 1.62}, "vacancy's_formation_energy_with_no_guest_eV": {"r²SCAN": 1.09, "PBEsol": 1.42, "RPBE": 1.06}, "log10_of_the_hop's_rate_per_s": {"100 °C": {"r²SCAN": 6.7, "PBEsol": 5.0, "RPBE": 6.0, "spread": 1.7}, "400 °C": {"r²SCAN": 9.7, "PBEsol": 8.8, "RPBE": 9.3, "spread": 0.9}}, "in_r²SCAN": {"with_no_vacancy": {"distance_from_the_site_Å": 0.2, "neighbours": {"N": {"count": 1, "shortest_Å": 2.56, "mean_Å": 2.56}, "W": {"count": 13, "shortest_Å": 2.65, "mean_Å": 3.06}}, "charge_e": 1.36, "volume_Å³": 12.8, "moment_μB": 0.0}, "at_the_start": {"neighbours": {"N": {"count": 1, "shortest_Å": 2.71, "mean_Å": 2.71}, "W": {"count": 13, "shortest_Å": 2.65, "mean_Å": 3.17}}, "charge_e": 1.44, "volume_Å³": 14.1, "moment_μB": 0.0, "atoms_near": "W -1.64 1.41 1.53; N 1.67 1.91 -0.93; W 2.16 -1.49 -0.92; W 0.75 1.01 -2.59; W -2.00 -1.75 1.50; W 0.26 3.10 -0.05; W -0.13 -3.09 -0.69; W -0.69 -1.18 -2.86; W 2.58 0.11 1.86; W 0.92 -2.57 1.73; W -0.27 -0.44 3.20; W 0.84 2.09 2.40"}, "at_the_top": {"neighbours": {"N": {"count": 1, "shortest_Å": 2.96, "mean_Å": 2.96}, "W": {"count": 15, "shortest_Å": 2.6, "mean_Å": 3.3}}, "charge_e": 1.44, "volume_Å³": 14.3, "moment_μB": 0.0, "atoms_near": "W -0.64 1.27 2.18; W 0.44 -1.19 -2.45; W 2.13 0.91 -1.62; N -2.87 -0.11 -0.73; W -1.12 -1.89 2.06; W -1.95 -2.32 -0.52; N -1.56 2.35 -1.44; W 1.36 2.86 0.55; W 0.78 -3.16 -0.23; W -3.02 0.32 1.25; W 3.01 -1.41 -0.33; W -2.31 -0.65 -2.52; W -1.72 3.02 0.48"}, "moving_most_across_the_top": "the guest", "at_the_end": {"neighbours": {"N": {"count": 2, "shortest_Å": 2.48, "mean_Å": 2.51}, "W": {"count": 14, "shortest_Å": 2.67, "mean_Å": 3.21}}, "charge_e": 1.48, "volume_Å³": 13.5, "moment_μB": 0.0}, "jump_Å": 1.8, "neighbours_left_behind": 6, "other_atoms_that_moved_over_1_Å": [], "band": [[0.0, 0.0], [0.2, 0.04], [0.3, 0.06], [0.7, 0.19], [1.1], [1.5], [1.8, 0.19]], "moved_with_spin": false, "rise_in_the_cell's_pressure_from_start_to_top_GPa": 0.12, "estimated_change_at_a_relaxed_volume_eV": {"barrier": 0.0}}}, {"hop": 3, "cell": 2, "between_sites_of": "W", "barrier_eV": {"r²SCAN": 0.66, "PBEsol": 0.56, "RPBE": 0.69}, "end_over_start_eV": {"r²SCAN": -0.71, "PBEsol": -0.66, "RPBE": -0.4}, "substitution_energy_eV": {"r²SCAN": -0.5, "PBEsol": -0.48, "RPBE": -0.4}, "binding_to_the_vacancy_eV": {"r²SCAN": 1.03, "PBEsol": 0.65, "RPBE": 1.04}, "activation_over_the_host's_own_atom_eV": {"r²SCAN": -3.11, "PBEsol": -2.88, "RPBE": -3.0}, "barrier_of_the_host's_own_atom_eV": {"r²SCAN": 2.74, "PBEsol": 2.79, "RPBE": 2.66}, "vacancy's_formation_energy_with_no_guest_eV": {"PBEsol": 0.62, "RPBE": 0.01}, "log10_of_the_hop's_rate_per_s": {"100 °C": {"r²SCAN": 4.0, "PBEsol": 5.4, "RPBE": 3.6, "spread": 1.8}, "400 °C": {"r²SCAN": 8.2, "PBEsol": 9.0, "RPBE": 8.0, "spread": 1.0}}, "in_r²SCAN": {"with_no_vacancy": {"distance_from_the_site_Å": 0.2, "neighbours": {"N": {"count": 3, "shortest_Å": 2.26, "mean_Å": 2.55}, "W": {"count": 13, "shortest_Å": 2.91, "mean_Å": 3.15}}, "charge_e": 1.56, "volume_Å³": 12.8, "moment_μB": 0.0}, "at_the_start": {"neighbours": {"N": {"count": 4, "shortest_Å": 2.29, "mean_Å": 2.58}, "W": {"count": 12, "shortest_Å": 2.89, "mean_Å": 3.22}}, "charge_e": 1.68, "volume_Å³": 13.6, "moment_μB": 0.0, "atoms_near": "N -0.61 0.86 -2.03; N 0.20 -1.04 2.06; N -2.04 -1.78 0.37; W 0.02 -0.91 -2.74; N 2.09 -2.09 -0.37; W 2.24 -1.38 1.49; W -2.19 1.27 1.75; W 0.46 0.85 2.96; W 2.87 -0.29 -1.17; W -1.73 -1.39 2.19; W -1.15 2.65 -1.27; W 0.08 2.98 1.20; W 2.52 1.57 1.30; W -1.15 -2.92 -0.96; N -2.70 2.05 -0.10"}, "at_the_top": {"neighbours": {"N": {"count": 5, "shortest_Å": 2.27, "mean_Å": 2.44}, "W": {"count": 10, "shortest_Å": 2.83, "mean_Å": 3.33}}, "charge_e": 1.83, "volume_Å³": 13.5, "moment_μB": 0.0}, "moving_most_across_the_top": "the guest", "at_the_end": {"neighbours": {"N": {"count": 6, "shortest_Å": 2.29, "mean_Å": 2.35}, "W": {"count": 11, "shortest_Å": 3.07, "mean_Å": 3.29}}, "charge_e": 1.93, "volume_Å³": 12.4, "moment_μB": 0.0}, "jump_Å": 2.53, "neighbours_left_behind": 9, "other_atoms_that_moved_over_1_Å": [], "band": [[0.0, 0.0], [0.2, 0.15], [0.5, 0.44], [0.7, 0.64], [0.9, 0.69], [1.3, 0.75], [1.6, 0.59], [2.1, -0.03], [2.3, -0.47], [2.5, -0.67], [2.5, -0.75]], "moved_with_spin": false, "rise_in_the_cell's_pressure_from_start_to_top_GPa": -0.6, "estimated_change_at_a_relaxed_volume_eV": {"barrier": 0.04}}}, {"hop": 4, "cell": 3, "between_sites_of": "W", "no_barrier": "From both sites the guest relaxed to within 1 Å of one place, so it makes no hop between them.", "no_binding": "The guest's places with and without the vacancy are 1.5 Å apart, so the difference between two sites might count as binding.", "doubts": ["At the start, the guest lies over 1 Å from its place in the hop of the host's own atom."], "substitution_energy_eV": {"r²SCAN": 1.22, "PBEsol": 1.12, "RPBE": 1.19}, "barrier_of_the_host's_own_atom_eV": {"r²SCAN": 0.93, "PBEsol": 0.78, "RPBE": 0.89}, "vacancy's_formation_energy_with_no_guest_eV": {"PBEsol": 1.9, "RPBE": 1.42}, "in_r²SCAN": {"with_no_vacancy": {"distance_from_the_site_Å": 0.2, "neighbours": {"N": {"count": 1, "shortest_Å": 3.04, "mean_Å": 3.04}, "W": {"count": 14, "shortest_Å": 2.69, "mean_Å": 3.15}}, "charge_e": 1.36, "volume_Å³": 13.6, "moment_μB": 0.0}, "at_the_start": {"neighbours": {"N": {"count": 2, "shortest_Å": 2.29, "mean_Å": 2.42}, "W": {"count": 16, "shortest_Å": 2.82, "mean_Å": 3.47}}, "charge_e": 1.64, "volume_Å³": 14.3, "moment_μB": 0.0, "atoms_near": "N -1.68 1.30 -0.85; N 1.00 2.14 -0.93; W -0.92 1.22 2.37; W 1.41 0.79 -2.39; W -0.97 -1.63 2.19; W 0.30 -1.70 -2.49; W 0.37 -3.06 0.04; W 2.82 1.51 -0.01; N -3.11 -0.98 -0.72; N -1.04 3.06 1.17; W -0.89 2.79 -1.91; W -2.79 2.09 0.63"}}}], "run_times": ["r²SCAN relaxations and elastic bands in our DFT code, for a hop into a vacancy, 4 runs (107 atoms): 28 to 108 s each on one H200.", "searches for lower electronic states, and single points in r²SCAN, PBEsol and RPBE, in our DFT code, 7 runs (107 to 108 atoms): 32 to 92 s each on one H200.", "a search for paths on the learned potential PET-MAD-S 1.6, 4 runs (107 atoms): 54 to 515 s each on 4 vCPUs (AMD EPYC, Intel Xeon).", "r²SCAN relaxations and elastic bands in our DFT code, for a hop into a vacancy, 4 runs (107 atoms): 410 to 2,495 s each on 16 vCPUs (AMD EPYC 9755, Intel Xeon, Intel Xeon Platinum 8175M).", "searches for lower electronic states, and single points in r²SCAN, PBEsol and RPBE, in our DFT code, 8 runs (107 to 108 atoms): 799 to 4,685 s each on 16 vCPUs (AMD EPYC, AMD EPYC 9755, Intel Xeon).", "r²SCAN relaxations in our DFT code, of a guest on the host's site, 4 runs (108 atoms): 415 to 512 s each on 8 vCPUs (Intel Xeon).", "r²SCAN relaxation of an element's crystal in our DFT code, 2 runs (1 to 2 atoms): 9 to 22 s each on 8 vCPUs (AMD EPYC).", "PBEsol relaxation of an element's crystal in our DFT code, 2 runs (1 to 2 atoms): 7 to 14 s each on 8 vCPUs (AMD EPYC).", "RPBE relaxation of an element's crystal in our DFT code, 2 runs (1 to 2 atoms): 8 to 13 s each on 8 vCPUs (AMD EPYC)."]}